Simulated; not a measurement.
{"formula": "LaAg4ZnAl2", "space_group": "R-3m", "property": "Bader charges", "method": {"name": "r²SCAN, with Bader's analysis of the density", "program": "our DFT code", "known_error": "In our tests on over 100 crystals, our DFT code's and VASP's mean charges of an element differed by 0.01 e in the median, and by about 0.3 e at most, in perchlorates, where our DFT code's match a calculation with all the electrons."}, "notes": ["Sites are numbered by element in the order of the structure's list, and are given only where an element's atoms differ by 0.05 e or more.", "A Bader charge is not an oxidation state: in a salt it's usually smaller, and in an alloy it also counts how the atoms share the space.", "Our own script averages the atoms' charges, and gives any maximum of the density on a bond between two like atoms of a non-metal or metalloid to those atoms.", "Electrons between the atoms, as in an electride, count as an atom's unless the density has a maximum there."], "structure": {"cell": {"a": 4.455, "c": 27.35}, "sites": [["La", "3a", 0, 0, 0], ["Ag", "6c", 0, 0, 0.1356], ["Ag", "6c", 0, 0, 0.4055], ["Zn", "3b", 0, 0, 0.5], ["Al", "6c", 0, 0, 0.243]], "relaxed_in": "r²SCAN", "starting_structure": "a calculated one from the Alexandria database"}, "values": {"mean_charges_e": {"La": 1.54, "Ag": -0.93, "Zn": 0.31, "Al": 0.94}, "charges_of_unlike_sites_e": {"Ag1": -0.51, "Ag2": -1.35}, "mean_basin_volumes_Å3": {"La": 23.9, "Ag": 23.1, "Zn": 12.9, "Al": 13.8}}, "ground_state": {"method": "r²SCAN", "program": "our DFT code", "energy_above_hull_meV_per_atom": 113, "magnetic_order": "none"}, "run_times": {"this_property": ["Our DFT code, r²SCAN single point with Bader charges (8 atoms, 722 k-points): 26 s on 4 vCPUs (AMD EPYC)."]}}